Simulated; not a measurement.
{"formula": "Cr3Se4", "space_group": "C2/m", "property": "vacancy", "of": {"defect": "Cr vacancy", "site": ["Cr", "2a", 0, 0, 0], "charge": 0}, "method": {"name": "r²SCAN supercell, relaxed in a fixed cell", "program": "dft", "known_error": "In 25 pure metals the vacancy's energy was 0.3 eV from the measured one on average and up to 1.1 eV off; no alloy or metallic compound was checked, and of magnetic compounds only two oxides, whose O vacancies were 0.3 and 0.9 eV too high."}, "notes": ["It is in a ferromagnetic supercell of 56 atoms that repeats every 9.7 Å.", "In the compound the chemical potential of Cr is at most its element's, and wherever it is lower, the vacancy costs less by as much.", "An element's sites are numbered in the order in which the structure lists them.", "The remaining notes are on the crystal's structure and ground state.", "Without a U, r²SCAN can turn an insulating sulfide or selenide with moments into a metal, as r²SCAN did GaV₄S₈ in our tests, though most such metals had no gap in HSE06 either.", "r²SCAN can give a metal moments that are too large, or that the real one lacks, and can choose the wrong order.", "r²SCAN's large moments on Cr made several metals' volumes over 5% too large in our tests."], "values": {"formation_energy_with_its_atom_put_in_its_element_eV": 0.62, "the_same_with_no_atom_moved_eV": 0.95, "element_as": "antiferromagnetic bcc Cr (space group Im-3m)", "change_of_net_moment_muB": -6.0}, "structure": {"cell": {"a": 13.379, "b": 3.669, "c": 6.414, "beta": 117.13}, "sites": [["Cr", "2a", 0, 0, 0], ["Cr", "4i", 0.2615, 0, 0.2797], ["Se", "4i", 0.1243, 0, 0.4516], ["Se", "4i", 0.3657, 0, 0.022]], "relaxed_in": "r²SCAN", "starting_structure": "a calculated one from the Materials Project"}, "ground_state": {"method": "r²SCAN", "program": "dft", "energy_above_hull_meV_per_atom": 0, "magnetic_order": "ferromagnetic"}, "notes_on_the_results": {"notes": ["Of the sites that DFT relaxed, the cheapest is Cr1.", "Relaxing moves the nearest atoms: 6 Se by 0.05 Å outwards on average; 2 Cr by 0.14 Å inwards.", "A learned potential (PET-OMat) gave DFT its first guesses, and found no other low minimum by pushing the atoms around this vacancy. Also relaxed: Cr2, 0.89 eV higher (its largest move is Se's 0.25 Å). That comparison is only on the relaxation's coarser k-points."]}, "run_times": {"this_property": ["The learned potential PET-OMat, relaxations of a supercell with a vacancy (55 atoms, 2 defect positions): 34 s on 16 vCPUs (AMD EPYC).", "r²SCAN relaxation in a fixed cell, 3 runs (18 k-points, spin-polarised, 4 steps): from 68 s (55 atoms) to 2.0 min (56 atoms) on 16 vCPUs (AMD EPYC), summing to 4.8 min.", "r²SCAN single point, 4 runs (spin-polarised): from 45 s (55 atoms, 18 k-points) to 2.8 min (55 atoms, 144 k-points) on 16 vCPUs (AMD EPYC), summing to 7.0 min.", "r²SCAN single point (7 atoms, 144 k-points, spin-polarised): 15 s on 4 vCPUs (AMD EPYC).", "Together these used 3.3 vCPU-hours.", "Its runs, timed or not, include those on the perfect crystal, but not any shared ones behind its element's energy."]}}